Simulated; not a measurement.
{"material": "amorphous Ge₂₆As₅Te₄₄Se₂₅", "nominal_atomic_percent": {"As": 5.0, "Ge": 26.0, "Se": 25.0, "Te": 44.0}, "how_its_cells_were_made": "A learned potential (a NEP) cooled 6 melts of about 100 atoms (starting temperature 1200 K) at 0.7 K/ps, under 0.3 GPa, and another, PET-MAD, annealed them. VASP, in r²SCAN+rVV10 without spin, then relaxed each glass's atoms and volume at 0 K. The melts were cooled under a load, which was chosen to bring six trial glasses near their measured densities. So fast a quench leaves more disorder than a real glass has, and the composition may really crystallise or unmix.", "cell": "Number 6 of 6. One cell's values scatter about the glass's.", "atoms_in_the_cell": {"As": 6, "Ge": 26, "Se": 25, "Te": 44}, "structure": {"method": "A learned potential's quench, last relaxed in r²SCAN+rVV10 by our DFT code.", "cubic_cell_side_angstrom": 14.984, "positions_angstrom": {"As": [[11.71, 9.39, 5.61], [1.63, 12.6, 9.53], [10.79, 1.69, 12.86], [13.25, 9.89, 14.55], [2.01, 7.0, 8.26], [12.32, 9.6, 12.26]], "Ge": [[11.13, 4.47, 0.34], [7.1, 0.44, 14.22], [9.8, 13.87, 7.14], [5.21, 7.41, 6.45], [2.44, 0.34, 5.87], [3.24, 12.9, 7.67], [2.7, 0.36, 2.43], [10.1, 11.02, 8.67], [13.89, 11.06, 9.24], [11.0, 1.22, 4.3], [14.16, 2.82, 13.14], [7.87, 6.37, 9.4], [8.72, 9.03, 11.8], [3.98, 5.87, 9.39], [3.7, 13.87, 14.83], [6.68, 12.47, 1.95], [8.43, 9.65, 1.77], [0.06, 2.27, 4.14], [1.44, 10.74, 0.19], [0.87, 8.79, 6.21], [14.46, 4.65, 9.97], [2.54, 3.44, 11.76], [11.69, 7.06, 3.09], [0.06, 14.48, 14.42], [2.05, 5.95, 4.38], [8.26, 0.36, 3.03]], "Se": [[10.2, 10.35, 13.08], [0.51, 1.64, 6.37], [3.9, 5.37, 11.7], [0.63, 7.77, 3.93], [11.72, 14.5, 5.77], [13.13, 11.7, 11.42], [12.32, 7.04, 5.4], [0.32, 6.88, 9.99], [6.64, 1.18, 1.47], [3.13, 1.17, 0.22], [10.49, 0.37, 2.12], [3.86, 1.37, 4.24], [1.27, 3.8, 13.72], [0.35, 9.27, 13.6], [13.01, 4.42, 11.83], [1.15, 10.23, 9.29], [8.81, 11.72, 0.77], [3.46, 13.09, 2.1], [0.34, 0.28, 2.82], [3.62, 0.28, 7.91], [1.26, 3.08, 9.77], [9.29, 11.6, 6.51], [7.59, 13.4, 4.08], [8.16, 10.13, 9.74], [14.53, 13.24, 8.46]], "Te": [[13.95, 10.84, 5.42], [3.51, 9.56, 5.75], [9.23, 3.54, 13.84], [10.87, 13.36, 9.49], [10.94, 9.51, 2.72], [13.76, 6.81, 1.52], [13.11, 2.73, 0.55], [4.46, 6.86, 3.69], [5.45, 11.62, 7.92], [7.6, 0.32, 7.35], [5.7, 7.86, 9.48], [4.7, 5.21, 14.94], [5.84, 13.24, 13.55], [6.32, 2.39, 12.64], [4.03, 1.29, 11.57], [6.68, 13.66, 9.38], [6.58, 9.01, 13.31], [9.53, 6.6, 11.42], [1.64, 4.89, 6.75], [1.88, 12.7, 13.33], [2.1, 12.81, 5.33], [12.04, 1.89, 8.71], [4.93, 4.09, 7.72], [3.61, 9.46, 0.9], [2.59, 6.88, 0.25], [7.66, 8.43, 5.69], [12.91, 12.66, 14.56], [9.36, 6.91, 7.36], [1.38, 4.05, 2.75], [8.67, 2.22, 4.87], [12.87, 12.67, 2.36], [7.87, 7.56, 0.24], [11.96, 6.77, 14.45], [0.01, 10.85, 2.53], [14.3, 0.46, 12.03], [9.91, 5.22, 2.54], [12.65, 3.22, 4.09], [9.86, 1.99, 10.38], [7.18, 3.85, 9.29], [9.44, 14.52, 13.58], [12.78, 4.42, 8.03], [5.46, 4.54, 2.62], [6.38, 10.06, 3.26], [12.03, 9.17, 8.51]]}}, "density": {"method": "The volume that VASP's r²SCAN+rVV10 gave after the learned potential's quench.", "known_error": "It was about 4% under the measured density in 32 chalcogenide glasses and films.", "g_per_cm3": 4.9}, "thermal_conductivity": {"method": "Calculated by the harmonic theory of Allen and Feldman, in r²SCAN+rVV10 without spin, by our plane-wave PAW DFT code. That relaxed the cell's atoms again at its volume, to 0.003 eV/Å, and found its force constants by perturbation theory, at 300 eV and Γ. They were interpolated to 4×4×4 wavevectors, with the long-ranged forces of the Born charges. A mode's diffusivity sums its couplings to the others by the heat flux, and we gave that sum's delta function a Gaussian's standard deviation of 0.32 meV, which is four spacings of the lower half of the modes. The modes have Bose–Einstein statistics, and the structure is frozen at every temperature. Anharmonicity, the long free paths of sound waves, any electrons' heat and a film's interfaces are left out.", "known_error": "It usually reads low, and it failed its check on changes. For about 35 chalcogenide glasses and films at room temperature, it gave a median of about 0.75 of the measured value, and 0.6 to 1.15 for eight in ten. Most bulk selenides read about 0.7, as did Ge₂Sb₂Te₅, the best-measured film, while one laboratory's films and two Te-rich glasses mostly read high. It followed the changes among bulk Ge–Ga–Se glasses, but among like tellurides it did worse than assuming none. Other temperatures are unchecked, and many such glasses soften or crystallise below 600 K.", "cautions": ["Some of these results are doubtful; see the notes after them."], "at_300_k_w_per_m_k": 0.126, "along_x_y_and_z_at_300_k_w_per_m_k": [0.134, 0.107, 0.135], "by_temperature_w_per_m_k": {"100 K": 0.117, "150 K": 0.122, "200 K": 0.124, "250 K": 0.125, "300 K": 0.126, "400 K": 0.126, "500 K": 0.127, "600 K": 0.127}, "notes_on_the_results": {"cautions": ["In this cell, some interpolated modes away from Γ are imaginary, and are left out."]}}, "dielectric_response": {"method": "Perturbation theory in r²SCAN+rVV10 by our DFT code, on one shifted k-point, with the ions' part from the harmonic modes at Γ. One soft mode can dominate that part in a cell.", "known_error": "These weren't checked against measurements, and defect levels in a quenched cell's gap can inflate them. In 99 chalcogenide cells the electronic constant was a median 6% above that of a method in VASP, and the static one 9%. In this cell, the program warned that the k-points may be too few for this response.", "electronic_dielectric_constant": 10.9, "static_dielectric_constant": 16.2, "mean_born_charges_e": {"As": 1.35, "Ge": 2.25, "Se": -1.55, "Te": -0.63}}, "run_times": ["r²SCAN+rVV10 relaxation, perturbation theory with a field and Allen–Feldman sums in our DFT code (101 atoms): 3,950 s on 16 vCPUs (AMD EPYC)."]}